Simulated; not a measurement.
{"formula": "MgV2O6", "space_group": "C2/m", "property": "orbital make-up of the electronic states", "method": {"name": "r²SCAN+rVV10, with Löwdin's projections of the states", "program": "our DFT code", "known_error": "In our tests on 61 crystals, our DFT code and VASP agreed within 0.05 eV on a centre and 1 point on a share nine times in ten, but another choice of orbitals often changes a share by 10 to 60% of itself, and typically moves a centre by 0.1 eV, or by 0.3 for an early metal's d and 0.7 for a metal's p."}, "notes": ["Our DFT code projects the states on free atoms' orbitals, made orthogonal by Löwdin's method, and our own script averages over energy, so counts and shares are approximate.", "A shell's centre is the mean energy of the middle 80% of its filled states, over all its element's atoms, and its marks are the means around their 10% and 90% points. Its count includes its share of the bonds, so a formally empty shell has one too.", "What a shell has below the lowest energy that is counted, as in the 2s bands of N, O and F, is left out, so its count can be short.", "Energies are from the valence-band top, and states are counted down to −12 eV. A shell may have gaps between its marks, so its centre is a mean and needn't be a level. Weight in a distant band can pull a mark far out, and the centre too.", "The shares of the highest filled and the lowest empty state are means over any states that are degenerate with them. Those within 0.3 eV can differ, since a flatter band nearby can outweigh that state.", "The rest of the states lies in shells that aren't named, such as most elements' outer s, or in no orbital, as between the atoms. Most metals' empty p shells aren't projected on, so their neighbours' counts and shares take in part of that weight.", "The remaining notes are on the crystal's structure and ground state.", "A crystal with this formula and space group has been made, but this one began from another, predicted structure, and needn't have the same arrangement of atoms.", "In our tests on thirteen oxides of pentavalent V, the gap in r²SCAN was from 13% narrower than the measured one to 30% wider, and more often wider."], "structure": {"cell": {"a": 10.234, "b": 3.146, "c": 6.967, "beta": 98.91}, "sites": [["Mg", "2a", 0, 0, 0], ["V", "4i", 0.3224, 0, 0.3064], ["O", "4i", 0.1845, 0, 0.1567], ["O", "4i", 0.1591, 0, 0.567], ["O", "4i", 0.444, 0, 0.1694]], "relaxed_in": "r²SCAN+rVV10", "starting_structure": "a calculated one from the Alexandria database"}, "values": {"filled_shells": {"V 3d": {"electrons_per_atom": 2.9, "centre_eV": -3.26, "lower_mark_eV": -4.3, "upper_mark_eV": -1.7}, "O 2p": {"electrons_per_atom": 4.8, "centre_eV": -2.27, "lower_mark_eV": -4.1, "upper_mark_eV": -0.5}}, "shares_within_0.3_eV_of_the_valence_band_top_percent": {"O 2p": 98, "V 3d": 1, "the rest": 1}, "shares_within_0.3_eV_of_the_conduction_band_bottom_percent": {"V 3d": 76, "O 2p": 20, "the rest": 4}, "shares_of_the_highest_filled_state_percent": {"O 2p": 98, "V 3d": 1, "the rest": 1}, "shares_of_the_lowest_empty_state_percent": {"V 3d": 79, "O 2p": 16, "the rest": 4}}, "ground_state": {"method": "r²SCAN+rVV10", "program": "our DFT code", "energy_above_hull_meV_per_atom": 24, "magnetic_order": "none"}, "notes_on_the_results": {"notes": ["The remaining notes are on the crystal's structure and ground state.", "The crystal lies 24 meV per atom above another structure of this formula, one from the Materials Project in space group Pbcn."]}, "run_times": {"this_property": ["Our DFT code, r²SCAN+rVV10 single point with density of states (9 atoms, 256 k-points, 2,592-point k-mesh for the density of states): 40 s on 16 vCPUs (AMD EPYC)."]}}